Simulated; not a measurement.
{"formula": "WNi2Pd6", "space_group": "C2/m", "property": "magnetic ground state among collinear orders", "method": {"name": "r²SCAN", "program": "dft", "known_error": "On metals of V to Ni other than oxides and halides in our tests, it told rightly whether a magnet has a net moment or is an antiferromagnet in 82 of 96, made strong magnets' net moments 14% too large on average, and gave moments to 13 of 22 that have no magnetic order. Its competing phases and elements may have used any of our builds. Put on one zero, their energies agreed within 0.13 meV per atom in nine of ten, but about one magnetic run in fifty ended in another state."}, "notes": ["The values leave out spin–orbit coupling."], "structure": {"cell": {"a": 11.637, "b": 2.745, "c": 8.161, "beta": 104.23}, "sites": [["W", "2a", 0, 0, 0], ["Ni", "4i", 0.3405, 0, 0.79], ["Pd", "4i", 0.008, 0, 0.3271], ["Pd", "4i", 0.3274, 0, 0.4347], ["Pd", "4i", 0.3342, 0, 0.1095]], "relaxed_in": "r²SCAN", "starting_structure": "a calculated one from the Alexandria database"}, "values": {"magnetic_order": "none", "kind_of_order_is_decided_in_this_method": true, "net_moment_μB_per_formula_unit": 0.0}, "ground_state": {"method": "r²SCAN", "program": "dft", "energy_above_hull_meV_per_atom": 94}, "notes_on_the_results": {"notes": ["No lower state came from starting with parallel or opposed spins. The first, coarse run had moments, which died in the relaxation."]}}